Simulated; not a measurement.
{"formula": "LuInO3", "space_group": "P6_3cm", "property": "relaxed structure and formation energy", "method": {"name": "r²SCAN", "program": "dft", "known_error": "On oxides and halides in our tests, it missed measured formation enthalpies by 0.07 eV per atom and volumes by 1% on average. Its competing phases and elements may have used any of our builds. Put on one zero, their energies agreed within 0.13 meV per atom in nine of ten, but about one magnetic run in fifty ended in another state."}, "notes": ["A learned potential took the relaxation's first steps, and DFT finished it. No distortion of lower symmetry was looked for, except any that an order of spins or orbitals brings, so the crystal may be unstable against one.", "The hull is built from a list of measured and predicted phases of these elements, in the same method. Most of those were relaxed by a learned potential and then loosely by DFT, which in a few left the potential's cell as it was.", "A label such as Lu1 counts that element's sites, in the structure's order.", "The formation energy is relative to hcp Lu (ferromagnetic in r²SCAN, unlike the real metal; the moments lower that metal by about 25 meV per Lu atom), tetragonal In and O₂ molecules.", "The gap of an oxide of Zn, Cd, In or tetravalent Sn in r²SCAN is often half the real one."], "caution": "Some of these results are doubtful; see the notes after them.", "values": {"formation_energy_eV_per_atom": -2.823, "energy_above_hull_meV_per_atom": 33, "cohesive_energy_eV_per_atom": 5.87, "band_gap_eV": 2.29, "gap_is_direct": false, "least_direct_gap_eV": 2.36, "density_g_per_cm3": 8.29, "volume_Å3_per_atom": 13.53, "magnetic_order": "none", "dimensions_of_bonding": 3, "is_polar": true, "nearest_neighbours_Å": {"In–O": 2.09, "Lu–O": 2.22}, "neighbours": {"Lu1 and Lu2": "7 O at 2.22 to 2.45 Å", "In": "5 O (1 at 2.09 and 4 at 2.11 Å) [InO₅ trigonal bipyramid]", "O1 and O2": "3 In at 2.11 Å and 1 Lu at 2.36 to 2.45 Å", "O3 and O4": "1 In at 2.09 to 2.11 Å and 3 Lu at 2.22 to 2.39 Å"}, "shortest_distances_of_other_pairs_Å": {"Lu–In": 3.48, "In–In": 3.58, "Lu–Lu": 3.58}, "lowest_mixture_of_other_formulas": [{"formula": "In2O3", "space_group": "Ia-3", "share_of_atoms": 0.5, "formation_energy_eV_per_atom": -1.851, "structure_is_from": "the Materials Project"}, {"formula": "Lu2O3", "space_group": "Ia-3", "share_of_atoms": 0.5, "formation_energy_eV_per_atom": -3.86, "structure_is_from": "the Materials Project"}], "energy_above_that_mixture_meV_per_atom": 33}, "measured": ["Measured: density 8.3 g/cm³."], "structure": {"cell": {"a": 6.202, "c": 12.189}, "sites": [["Lu", "2a", 0, 0, 0], ["Lu", "4b", "1/3", "2/3", 0.0359], ["In", "6c", 0.3333, 0, 0.2699], ["O", "2a", 0, 0, 0.3065], ["O", "4b", "1/3", "2/3", 0.2372], ["O", "6c", 0.3027, 0, 0.0972], ["O", "6c", 0.367, 0, 0.4402]], "relaxed_in": "r²SCAN", "before_relaxation": {"source": "a calculated one from the Alexandria database", "space_group": "P6_3cm", "cell": {"a": 6.246, "c": 12.241}, "sites": [["Lu", "2a", 0, 0, 0], ["Lu", "4b", "1/3", "2/3", 0.0339], ["In", "6c", 0.3333, 0, 0.2686], ["O", "2a", 0, 0, 0.3076], ["O", "4b", "1/3", "2/3", 0.2333], ["O", "6c", 0.3026, 0, 0.0944], ["O", "6c", 0.3679, 0, 0.44]]}}, "notes_on_the_results": {"notes": ["Through its 7 O, each Lu shares edges with 6 Lu and 3 In, and corners with 3 In. Through its 5 O, In shares edges with 3 Lu, and corners with 3 Lu and 6 In (In–O–In 116°).", "Learned potentials relaxed some other structures of this formula and put them higher, and DFT didn't calculate them, so one may still be lower. The nearest is in space group Pnma, and is estimated to lie about 50 meV per atom higher.", "The relaxed crystal is itself among the listed phases, one built by analogy.", "No moments survive from a start with parallel spins.", "The band gap is indirect, from a point near k = (0.43, 0, 0) to Γ. The least direct gap lies at Γ. Here k is in the reciprocal axes of the conventional cell."]}, "run_times": {"relaxation_and_ground_state": ["The learned potential PET-MAD, first guess at the structure, which DFT may not use (30 atoms): 16 s on 4 vCPUs (AMD EPYC).", "r²SCAN single point, 2 runs (30 atoms): 31 s (32 k-points, spin-polarised) and 1.7 min (108 k-points) on 4 vCPUs (AMD EPYC).", "r²SCAN relaxation (30 atoms, 32 k-points, 5 steps): 23 s on 4 vCPUs (AMD EPYC 9R45).", "r²SCAN single point with band energies, 2 runs (30 atoms, 32 k-points): 34 s (bands at 18 k-points) and 99 s (bands at 39 k-points) on 4 vCPUs.", "Together these used 20 vCPU-minutes."]}}